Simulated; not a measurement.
{"formula": "C9H14F5PSe", "space_group": "P-1", "property": "effective masses", "method": {"name": "r²SCAN+rVV10 without spin–orbit coupling or phonons, as the bare bands' conductivity masses, averaged over each edge's carriers at 300 K", "program": "The DFT code and BoltzTraP2 26.3.1"}, "notes": ["A carrier's mass is the harmonic mean over directions.", "The distance to the next band is the least at one k-point, among the states within 0.1 eV of the edge.", "Values are capped at 50 mₑ. A heavier mass is only rough, and the interpolation's noise can make it far too light.", "Coordinates of k are in the reciprocal axes of the conventional cell.", "The remaining notes are on the crystal's structure and ground state.", "In a crystal of molecules, the gap in r²SCAN+rVV10 was typically 35 to 45% narrower than by G₀W₀ in our tests."], "structure": {"cell": {"a": 6.869, "b": 7.568, "c": 12.251, "alpha": 77.03, "beta": 78.41, "gamma": 73.89}, "sites": [["C", "2i", 0.0323, 0.2572, 0.0501], ["C", "2i", 0.0869, 0.2429, 0.3617], ["C", "2i", 0.1072, 0.6036, 0.6573], ["C", "2i", 0.1576, 0.1886, 0.1282], ["C", "2i", 0.1917, 0.7367, 0.9422], ["C", "2i", 0.2734, 0.3243, 0.3443], ["C", "2i", 0.3833, 0.9142, 0.284], ["C", "2i", 0.3938, 0.8121, 0.4061], ["C", "2i", 0.4401, 0.7777, 0.2017], ["H", "2i", 0.0663, 0.1644, 0.4486], ["H", "2i", 0.089, 0.5179, 0.7415], ["H", "2i", 0.1344, 0.5115, 0.5959], ["H", "2i", 0.241, 0.6599, 0.6473], ["H", "2i", 0.2385, 0.4315, 0.3969], ["H", "2i", 0.308, 0.3919, 0.2566], ["H", "2i", 0.289, 0.72, 0.4306], ["H", "2i", 0.3266, 0.6955, 0.2163], ["H", "2i", 0.3557, 0.9068, 0.467], ["H", "2i", 0.4105, 0.2197, 0.368], ["H", "2i", 0.4525, 0.8482, 0.1135], ["H", "2i", 0.4116, 0.3176, 0.7851], ["H", "2i", 0.4508, 0.2738, 0.5877], ["H", "2i", 0.487, 0.0077, 0.2609], ["P", "2i", 0.1243, 0.064, 0.275], ["Se", "2i", 0.1043, 0.0861, 0.6857], ["F", "2i", 0.1093, 0.3327, 0.9467], ["F", "2i", 0.2196, 0.9, 0.9538], ["F", "2i", 0.2694, 0.6059, 0.0262], ["F", "2i", 0.3014, 0.6934, 0.8445], ["F", "2i", 0.3509, 0.2084, 0.0926]], "relaxed_in": "r²SCAN+rVV10", "starting_structure": "a measured one from the Crystallography Open Database"}, "values": {"electron_mass_mₑ": 9.4, "electron_masses_by_direction_mₑ": {"along [01−1]": 3.8, "along a": 19, "at 28° from b": "over 50"}, "electron_density_of_states_mass_mₑ": 9.0, "effective_density_of_conduction_states_at_300_K_per_cm3": 6.8e+20, "conduction_bottom_at": "zone-boundary point k = (0, 0.5, 0.5)", "distance_to_the_next_conduction_band_eV": 0.08, "hole_mass_mₑ": 3.9, "hole_masses_by_direction_mₑ": {"along a": 1.4, "at 13° from the normal to the ac plane": 36, "at 2° from the normal to the ab plane": "over 50"}, "hole_density_of_states_mass_mₑ": 5.9, "effective_density_of_valence_states_at_300_K_per_cm3": 3.6e+20, "valence_top_at": "Γ", "distance_to_the_next_valence_band_eV": 0.04}, "ground_state": {"method": "r²SCAN+rVV10", "program": "dft", "energy_above_hull_meV_per_atom": 234, "magnetic_order": "none"}, "notes_on_the_results": {"notes": ["The conduction band comes within 0.02 eV of its bottom at Γ too.", "Electrons, whose edge lies at the zone-boundary point k = (0, 0.5, 0.5): 3.76 mₑ along [01−1], 18.8 along a and 710 at 28° from b, with a harmonic mean of 9.35. Their band comes within 0.02 eV of that edge at Γ, where the gap counts as direct. Their density-of-states mass, with all bands and valleys, is 8.99 mₑ. At the edge's own wavevector, the next band lies 0.20 eV higher. Among the states within 0.1 eV of the edge, that vertical distance falls to about 0.08 eV.", "Holes, whose edge lies at Γ: 1.38 mₑ along a, 36.4 at 13° from the normal to the ac plane and 180 at 2° from the normal to the ab plane, with a harmonic mean of 3.95. Their density-of-states mass, with all bands and valleys, is 5.90 mₑ. At the edge's own wavevector, the next band lies 0.07 eV lower. Among the states within 0.1 eV of the edge, that vertical distance falls to about 0.04 eV.", "The remaining notes are on the crystal's structure and ground state.", "Its volume ends 5% smaller than in the measured structure from which it began. The calculation leaves out thermal and zero-point expansion."], "on_the_method": {"known_error": "We have no test on crystals of molecules or on bands as narrow as its electrons' and holes', whose masses depend strongly on the functional, and whose real carriers often hop as small polarons."}}, "run_times": {"this_property": ["r²SCAN+rVV10 single point with band energies, 5 runs (60 atoms, 18 k-points): from 14 s (bands at 46 k-points) to 2.4 min (bands at 295 k-points) on 16 vCPUs, summing to 5.8 min.", "BoltzTraP2, band interpolation and Boltzmann transport (60 atoms, 6 bands, 575 irreducible k-points): 4 s on 4 vCPUs (AMD EPYC).", "Together these used 94 vCPU-minutes."]}}